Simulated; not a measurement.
{"series": "Responses to fields and strains: Hf0.5Zr0.5O2 with n Lu on cation sites and n Ta on cation sites, in a cell of 32 formula units, stress-free", "what_changes": "the number n", "about": "These values are gathered from the members' own records, and the series may have further members that aren't given here. A pair of members is compared in the methods that have both. The methods disagree on it if two put it in opposite orders, each by more than any stated margin, and it's otherwise too close to tell if one is within that margin. Signs are counted likewise. A percentage is null where the mean size is within the margin. Agreement between methods doesn't show that they're right.", "quantities": [{"quantity": "the polar phase's mean static permittivity", "methods_and_checks": ["DFT, for one domain at 0 K, from structures that the learned potential PET-MAD proposed. Each functional has its own relaxations. Against measurements, the static permittivity of stress-free cells in r²SCAN+rVV10 had errors of −31 to +145% (8 values) in HfO2 and its alloys and −11 to +27% (6 values) in ZrO2 and its alloys."], "members": [{"member": "n = 0 (Hf16Zr16O64)", "r²SCAN+rVV10": 22.9, "r²SCAN": 23.6, "PBEsol": 24.2, "LDA": 22.7, "HSE06": 22.7}, {"member": "n = 1 (Hf15Zr15LuTaO64)", "r²SCAN+rVV10": 23.0, "r²SCAN": 23.8, "PBEsol": 24.4, "LDA": 22.8, "HSE06": 22.9}, {"member": "n = 2 (Hf14Zr14Lu2Ta2O64)", "r²SCAN+rVV10": 23.1, "r²SCAN": 24.0, "PBEsol": 24.5, "LDA": 23.0, "HSE06": 23.0}, {"member": "n = 4 (Hf12Zr12Lu4Ta4O64)", "r²SCAN+rVV10": 23.4, "r²SCAN": 24.3, "PBEsol": 24.8, "LDA": 23.1, "HSE06": 23.5}], "agreement": {"margin": 0.2, "all methods": {"on_each_member's_sign": {"agree": 4, "disagree": 0}, "on_each_pair's_order": {"agree": 2, "disagree": 0, "too_close_to_tell": 4}}, "r²SCAN against r²SCAN+rVV10": {"on_each_member's_sign": {"agree": 4, "disagree": 0}, "on_each_pair's_order": {"agree": 3, "disagree": 0, "too_close_to_tell": 3}, "mean_difference": 0.825, "mean_absolute_difference_as_percent_of_the_mean_size": 3.6, "mean_absolute_difference_in_changes_between_members_as_percent_of_their_mean_size": 43.7}, "PBEsol against r²SCAN+rVV10": {"on_each_member's_sign": {"agree": 4, "disagree": 0}, "on_each_pair's_order": {"agree": 3, "disagree": 0, "too_close_to_tell": 3}, "mean_difference": 1.38, "mean_absolute_difference_as_percent_of_the_mean_size": 6.0, "mean_absolute_difference_in_changes_between_members_as_percent_of_their_mean_size": 18.8}, "LDA against r²SCAN+rVV10": {"on_each_member's_sign": {"agree": 4, "disagree": 0}, "on_each_pair's_order": {"agree": 2, "disagree": 0, "too_close_to_tell": 4}, "mean_difference": -0.2, "mean_absolute_difference_as_percent_of_the_mean_size": 0.9, "mean_absolute_difference_in_changes_between_members_as_percent_of_their_mean_size": 37.5}, "HSE06 against r²SCAN+rVV10": {"on_each_member's_sign": {"agree": 4, "disagree": 0}, "on_each_pair's_order": {"agree": 3, "disagree": 0, "too_close_to_tell": 3}, "mean_difference": -0.075, "mean_absolute_difference_as_percent_of_the_mean_size": 0.5, "mean_absolute_difference_in_changes_between_members_as_percent_of_their_mean_size": 56.3}}}, {"quantity": "the polar phase's e33, in C/m²", "methods_and_checks": ["DFT, for one domain at 0 K, from structures that the learned potential PET-MAD proposed. Each functional has its own relaxations. Signs are for an axis along the polarisation, as counted from the fluorite structure. This quantity wasn't checked against measurements in HfO2 or ZrO2."], "members": [{"member": "n = 0 (Hf16Zr16O64)", "r²SCAN+rVV10": -1.52, "r²SCAN": -1.37, "PBEsol": -1.44, "LDA": -1.61, "HSE06": -1.35}, {"member": "n = 1 (Hf15Zr15LuTaO64)", "r²SCAN+rVV10": -1.52, "r²SCAN": -1.39, "PBEsol": -1.43, "LDA": -1.6, "HSE06": -1.36}, {"member": "n = 2 (Hf14Zr14Lu2Ta2O64)", "r²SCAN+rVV10": -1.5, "r²SCAN": -1.36, "PBEsol": -1.41, "LDA": -1.57, "HSE06": -1.33}, {"member": "n = 4 (Hf12Zr12Lu4Ta4O64)", "r²SCAN+rVV10": -1.54, "r²SCAN": -1.43, "PBEsol": -1.43, "LDA": -1.59, "HSE06": -1.42}], "agreement": {"margin": 0.015, "all methods": {"on_each_member's_sign": {"agree": 4, "disagree": 0}, "on_each_pair's_order": {"agree": 2, "disagree": 1, "too_close_to_tell": 3}}, "r²SCAN against r²SCAN+rVV10": {"on_each_member's_sign": {"agree": 4, "disagree": 0}, "on_each_pair's_order": {"agree": 4, "disagree": 0, "too_close_to_tell": 2}, "mean_difference": 0.133, "mean_absolute_difference_as_percent_of_the_mean_size": 8.7, "mean_absolute_difference_in_changes_between_members_as_percent_of_their_mean_size": 108.3}, "PBEsol against r²SCAN+rVV10": {"on_each_member's_sign": {"agree": 4, "disagree": 0}, "on_each_pair's_order": {"agree": 3, "disagree": 0, "too_close_to_tell": 3}, "mean_difference": 0.0925, "mean_absolute_difference_as_percent_of_the_mean_size": 6.1, "mean_absolute_difference_in_changes_between_members_as_percent_of_their_mean_size": 75.0}, "LDA against r²SCAN+rVV10": {"on_each_member's_sign": {"agree": 4, "disagree": 0}, "on_each_pair's_order": {"agree": 3, "disagree": 1, "too_close_to_tell": 2}, "mean_difference": -0.0725, "mean_absolute_difference_as_percent_of_the_mean_size": 4.8, "mean_absolute_difference_in_changes_between_members_as_percent_of_their_mean_size": 108.3}, "HSE06 against r²SCAN+rVV10": {"on_each_member's_sign": {"agree": 4, "disagree": 0}, "on_each_pair's_order": {"agree": 5, "disagree": 0, "too_close_to_tell": 1}, "mean_difference": 0.155, "mean_absolute_difference_as_percent_of_the_mean_size": 10.2, "mean_absolute_difference_in_changes_between_members_as_percent_of_their_mean_size": 133.3}}}, {"quantity": "the polar phase's d33 with its plane clamped, in pm/V", "methods_and_checks": ["DFT, for one domain at 0 K, from structures that the learned potential PET-MAD proposed. Each functional has its own relaxations. Signs are for an axis along the polarisation, as counted from the fluorite structure. This quantity wasn't checked against measurements in HfO2 or ZrO2."], "members": [{"member": "n = 0 (Hf16Zr16O64)", "r²SCAN+rVV10": -3.88, "r²SCAN": -3.48, "PBEsol": -3.82, "LDA": -4.16, "HSE06": -3.32}, {"member": "n = 1 (Hf15Zr15LuTaO64)", "r²SCAN+rVV10": -3.94, "r²SCAN": -3.56, "PBEsol": -3.86, "LDA": -4.18, "HSE06": -3.4}, {"member": "n = 2 (Hf14Zr14Lu2Ta2O64)", "r²SCAN+rVV10": -3.93, "r²SCAN": -3.54, "PBEsol": -3.83, "LDA": -4.15, "HSE06": -3.37}, {"member": "n = 4 (Hf12Zr12Lu4Ta4O64)", "r²SCAN+rVV10": -4.11, "r²SCAN": -3.82, "PBEsol": -3.97, "LDA": -4.26, "HSE06": -3.7}], "agreement": {"margin": 0.05, "all methods": {"on_each_member's_sign": {"agree": 4, "disagree": 0}, "on_each_pair's_order": {"agree": 3, "disagree": 0, "too_close_to_tell": 3}}, "r²SCAN against r²SCAN+rVV10": {"on_each_member's_sign": {"agree": 4, "disagree": 0}, "on_each_pair's_order": {"agree": 4, "disagree": 0, "too_close_to_tell": 2}, "mean_difference": 0.365, "mean_absolute_difference_as_percent_of_the_mean_size": 9.2, "mean_absolute_difference_in_changes_between_members_as_percent_of_their_mean_size": 48.6}, "PBEsol against r²SCAN+rVV10": {"on_each_member's_sign": {"agree": 4, "disagree": 0}, "on_each_pair's_order": {"agree": 3, "disagree": 0, "too_close_to_tell": 3}, "mean_difference": 0.095, "mean_absolute_difference_as_percent_of_the_mean_size": 2.4, "mean_absolute_difference_in_changes_between_members_as_percent_of_their_mean_size": 37.1}, "LDA against r²SCAN+rVV10": {"on_each_member's_sign": {"agree": 4, "disagree": 0}, "on_each_pair's_order": {"agree": 3, "disagree": 0, "too_close_to_tell": 3}, "mean_difference": -0.222, "mean_absolute_difference_as_percent_of_the_mean_size": 5.6, "mean_absolute_difference_in_changes_between_members_as_percent_of_their_mean_size": 58.6}, "HSE06 against r²SCAN+rVV10": {"on_each_member's_sign": {"agree": 4, "disagree": 0}, "on_each_pair's_order": {"agree": 4, "disagree": 0, "too_close_to_tell": 2}, "mean_difference": 0.518, "mean_absolute_difference_as_percent_of_the_mean_size": 13.1, "mean_absolute_difference_in_changes_between_members_as_percent_of_their_mean_size": 67.1}}}, {"quantity": "the tetragonal phase's mean static permittivity", "methods_and_checks": ["DFT, for one domain at 0 K, from structures that the learned potential PET-MAD proposed. Each functional has its own relaxations. Against measurements, the static permittivity of stress-free cells in r²SCAN+rVV10 had errors of −31 to +145% (8 values) in HfO2 and its alloys and −11 to +27% (6 values) in ZrO2 and its alloys."], "members": [{"member": "n = 0 (Hf16Zr16O64)", "r²SCAN+rVV10": 60.2, "r²SCAN": 77.3, "PBEsol": 63.4, "LDA": 46.2, "HSE06": 62.9}, {"member": "n = 1 (Hf15Zr15LuTaO64)", "r²SCAN+rVV10": 84.3, "r²SCAN": 93.8, "PBEsol": 83.4, "LDA": 51.5, "HSE06": 71.4}, {"member": "n = 2 (Hf14Zr14Lu2Ta2O64)", "note": "In HSE06 the tetragonal cell has distorted with the cell's own period, and only 61% of the Hf and Zr that could have eight bonds keep them. That can halve its permittivity. The other methods are in a less distorted form. The tetragonal phase's ions don't respond linearly to fields of ±1 MV/cm in r²SCAN+rVV10, so its linear values may hold only for much smaller ones.", "r²SCAN+rVV10": 60.0, "r²SCAN": 66.0, "PBEsol": 68.9, "LDA": 55.1, "HSE06": 44.9}, {"member": "n = 4 (Hf12Zr12Lu4Ta4O64)", "r²SCAN+rVV10": 38.9, "r²SCAN": 46.5, "PBEsol": 40.8, "LDA": 35.7, "HSE06": 42.4}], "agreement": {"margin": 0.5, "all methods": {"on_each_member's_sign": {"agree": 4, "disagree": 0}, "on_each_pair's_order": {"agree": 4, "disagree": 2}}, "r²SCAN against r²SCAN+rVV10": {"on_each_member's_sign": {"agree": 4, "disagree": 0}, "on_each_pair's_order": {"agree": 5, "disagree": 0, "too_close_to_tell": 1}, "mean_difference": 10.0, "mean_absolute_difference_as_percent_of_the_mean_size": 16.5, "mean_absolute_difference_in_changes_between_members_as_percent_of_their_mean_size": 25.8}, "PBEsol against r²SCAN+rVV10": {"on_each_member's_sign": {"agree": 4, "disagree": 0}, "on_each_pair's_order": {"agree": 5, "disagree": 0, "too_close_to_tell": 1}, "mean_difference": 3.28, "mean_absolute_difference_as_percent_of_the_mean_size": 6.1, "mean_absolute_difference_in_changes_between_members_as_percent_of_their_mean_size": 22.5}, "LDA against r²SCAN+rVV10": {"on_each_member's_sign": {"agree": 4, "disagree": 0}, "on_each_pair's_order": {"agree": 4, "disagree": 1, "too_close_to_tell": 1}, "mean_difference": -13.7, "mean_absolute_difference_as_percent_of_the_mean_size": 22.6, "mean_absolute_difference_in_changes_between_members_as_percent_of_their_mean_size": 71.8}, "HSE06 against r²SCAN+rVV10": {"on_each_member's_sign": {"agree": 4, "disagree": 0}, "on_each_pair's_order": {"agree": 5, "disagree": 0, "too_close_to_tell": 1}, "mean_difference": -5.45, "mean_absolute_difference_as_percent_of_the_mean_size": 14.1, "mean_absolute_difference_in_changes_between_members_as_percent_of_their_mean_size": 52.3}}}, {"quantity": "the monoclinic phase's mean static permittivity", "methods_and_checks": ["DFT, for one domain at 0 K, from structures that the learned potential PET-MAD proposed. Each functional has its own relaxations. Against measurements, the static permittivity of stress-free cells in r²SCAN+rVV10 had errors of −31 to +145% (8 values) in HfO2 and its alloys and −11 to +27% (6 values) in ZrO2 and its alloys."], "members": [{"member": "n = 0 (Hf16Zr16O64)", "r²SCAN+rVV10": 18.5, "r²SCAN": 18.8, "PBEsol": 19.4, "LDA": 18.5, "HSE06": 18.1}, {"member": "n = 1 (Hf15Zr15LuTaO64)", "r²SCAN+rVV10": 18.7, "r²SCAN": 19.0, "PBEsol": 19.6, "LDA": 18.6, "HSE06": 18.2}, {"member": "n = 2 (Hf14Zr14Lu2Ta2O64)", "r²SCAN+rVV10": 18.8, "r²SCAN": 19.2, "PBEsol": 19.7, "LDA": 18.7, "HSE06": 18.5}, {"member": "n = 4 (Hf12Zr12Lu4Ta4O64)", "r²SCAN+rVV10": 19.1, "r²SCAN": 19.4, "PBEsol": 19.9, "LDA": 18.9, "HSE06": 18.7}], "agreement": {"margin": 0.2, "all methods": {"on_each_member's_sign": {"agree": 4, "disagree": 0}, "on_each_pair's_order": {"agree": 2, "disagree": 0, "too_close_to_tell": 4}}, "r²SCAN against r²SCAN+rVV10": {"on_each_member's_sign": {"agree": 4, "disagree": 0}, "on_each_pair's_order": {"agree": 3, "disagree": 0, "too_close_to_tell": 3}, "mean_difference": 0.325, "mean_absolute_difference_as_percent_of_the_mean_size": 1.7, "mean_absolute_difference_in_changes_between_members_as_percent_of_their_mean_size": 15.8}, "PBEsol against r²SCAN+rVV10": {"on_each_member's_sign": {"agree": 4, "disagree": 0}, "on_each_pair's_order": {"agree": 3, "disagree": 0, "too_close_to_tell": 3}, "mean_difference": 0.875, "mean_absolute_difference_as_percent_of_the_mean_size": 4.7, "mean_absolute_difference_in_changes_between_members_as_percent_of_their_mean_size": 15.8}, "LDA against r²SCAN+rVV10": {"on_each_member's_sign": {"agree": 4, "disagree": 0}, "on_each_pair's_order": {"agree": 2, "disagree": 0, "too_close_to_tell": 4}, "mean_difference": -0.1, "mean_absolute_difference_as_percent_of_the_mean_size": 0.5, "mean_absolute_difference_in_changes_between_members_as_percent_of_their_mean_size": 31.6}, "HSE06 against r²SCAN+rVV10": {"on_each_member's_sign": {"agree": 4, "disagree": 0}, "on_each_pair's_order": {"agree": 3, "disagree": 0, "too_close_to_tell": 3}, "mean_difference": -0.4, "mean_absolute_difference_as_percent_of_the_mean_size": 2.1, "mean_absolute_difference_in_changes_between_members_as_percent_of_their_mean_size": 31.6}}}]}